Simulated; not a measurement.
{"formula": "NaAcFeH6", "space_group": "P3m1", "property": "refractive index and optical absorption", "method": {"name": "r²SCAN by independent particles, moved to HSE06's gap, without excitons, local fields, phonons or spin–orbit coupling", "program": "dft"}, "notes": ["The onsets share the error of HSE06's gap. In our tests on eight compounds of Cr, Fe, Co or Ni without moments, HSE06's gap was always wider than the measured one, by 0.5 to 2.3 eV, about as much as it lay above plain r²SCAN's.", "The remaining notes are on the crystal's structure and ground state.", "The gap in r²SCAN is typically 20 to 30% too narrow, by our tests."], "caution": "Some of these results are doubtful; see the notes after them.", "values": {"refractive_index_at_long_wavelengths": 2.14, "electronic_permittivity": 4.56, "refractive_index_at_589_nm": 2.22, "refractive_index_at_589_nm_by_polarisation": {"across c": 2.24, "along c": 2.16}, "birefringence_at_long_wavelengths": 0.07, "birefringence_at_589_nm": 0.078, "abbe_number": 17, "onset_of_direct_absorption_at_1_per_μm_eV": 3.29, "onset_above_band_gap_eV": 0.35, "onset_of_direct_absorption_at_10_per_μm_eV": 3.66, "direct_absorption_at_589_nm_per_μm": 0, "efficiency_of_an_ideal_solar_cell_0.5_μm_thick_by_direct_absorption_percent": 2.4}, "structure": {"cell": {"a": 4.931, "c": 4.458}, "sites": [["Na", "1a", 0, 0, 0], ["Ac", "1b", "1/3", "2/3", 0.4848], ["Fe", "1c", "2/3", "1/3", 0.1849], ["H", "3d", 0.5078, 0.4922, 0.9821], ["H", "3d", 0.8188, 0.1812, 0.3943]], "relaxed_in": "r²SCAN", "starting_structure": "a calculated one from the Alexandria database"}, "ground_state": {"method": "r²SCAN", "program": "dft", "energy_above_hull_meV_per_atom": 0, "magnetic_order": "none"}, "notes_on_the_results": {"notes": ["The shift to HSE06's gap, of 1.68 eV, is probably set by d or f levels. It would then be false for the other transitions, and this spectrum far from the real one.", "Every transition is moved up by 1.68 eV, which makes the least direct gap 2.94 eV, as in HSE06. That is also its band gap.", "The transition across r²SCAN's least direct gap, at H, is forbidden or nearly so: its Kane energy 2|p|²/m is under 0.01 eV. No transition at that point up to 3.0 eV higher has a mean Kane energy of 1 eV.", "Direct absorption that is under 1 per μm, but can still matter in a thick piece, begins at the least direct gap of 2.94 eV.", "The polarisations' onsets lie close together: their spread, from where one reaches 1 per μm to where all do, is 0.07 eV.", "Up to 10 eV, the mean ε₂, smoothed by 0.1 eV, has peaks of 2.6 at 3.9 eV, 1.6 at 4.9 eV, 9.5 at 7.5 eV and 6.1 at 9.2 eV.", "Sunlight (AM1.5G) offers 2.2 mA/cm² above the band gap of 2.94 eV, of which a film 500 nm thick on a mirror, with no reflection at its front, absorbs 1.0. With only the radiative loss of a perfect absorber with that gap, a film's efficiency would be 2.4%. That is as uncertain as the absorption near the edge.", "The shift exceeds the gap that it corrects, so the strength of the absorption near the edge is uncertain.", "If this gap lies between the filled and the empty d levels of Fe, HSE06 may overstate it, since in pyrite it sets such levels over 1 eV farther apart than GW does (Zhang and Jiang, 2021, Front. Chem. 9, 747972). The onsets would then be too high, and the index too low."], "on_the_method": {"known_error": "In our test on pyrite, in which so large a shift was set by d levels, this method put the edge of absorption over 1 eV too high."}}, "run_times": {"this_property": ["HSE06 single point with band energies (9 atoms, 243 k-points, bands at 4 k-points): 35 s on 16 vCPUs (Intel Xeon).", "r²SCAN single point with independent-particle optics, 2 runs (9 atoms, 180 k-points): 19 s (1 k-point for the optics, 29 empty bands) and 7.0 min (41 empty bands, k·p interpolation between the k-points) on 4 vCPUs (Intel Xeon).", "Together these used 38 vCPU-minutes."]}}